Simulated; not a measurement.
{"formula": "Mg4HfIn7", "space_group": "P-3m1", "property": "electric field gradients and quadrupole couplings", "method": {"name": "r²SCAN", "program": "dft", "known_error": "In our tests on 74 crystals, 83 quadrupole couplings of various elements lay typically 10% from the measured ones, and within 25% four times in five, though small ones can be far off."}, "notes": ["The gradients are for atoms at rest. Vzz is the tensor's principal value of largest size. A coupling is the size of eQVzz/h, for the isotope's tabulated quadrupole moment Q (Stone, IAEA, INDC(NDS)-0833, 2021). A site's number counts its element's sites in the structure's order.", "Spin–orbit coupling is left out, which can move the gradients at and beside Hf and In. In our tests it moved some heavy elements' by next to nothing, and Bi's in Bi₂Se₃ by over half."], "caution": "Some of these results are doubtful; see the notes after them.", "structure": {"cell": {"a": 3.326, "c": 29.22}, "sites": [["Mg", "2d", "1/3", "2/3", 0.1651], ["Mg", "2d", "1/3", "2/3", 0.4181], ["Hf", "1a", 0, 0, 0], ["In", "1b", 0, 0, 0.5], ["In", "2c", 0, 0, 0.2487], ["In", "2d", "1/3", "2/3", 0.6655], ["In", "2d", "1/3", "2/3", 0.9164]], "relaxed_in": "r²SCAN", "starting_structure": "a calculated one from the Alexandria database"}, "values": {"sites": {"Mg1": {"Vzz_1e21_V_per_m2": -0.14, "asymmetry": 0.0, "isotope": "25Mg", "quadrupole_coupling_size_MHz": 0.653, "highest_NQR_line_MHz": 0.196}, "Mg2": {"Vzz_1e21_V_per_m2": -0.18, "asymmetry": 0.0, "isotope": "25Mg", "quadrupole_coupling_size_MHz": 0.847, "highest_NQR_line_MHz": 0.254}, "Hf": {"Vzz_1e21_V_per_m2": 16.8, "asymmetry": 0.0, "isotope": "177Hf", "quadrupole_coupling_size_MHz": 1366, "highest_NQR_line_MHz": 293}, "In1": {"Vzz_1e21_V_per_m2": -13.8, "asymmetry": 0.0, "Vzz_axis": "along c", "isotope": "115In", "quadrupole_coupling_size_MHz": 258, "highest_NQR_line_MHz": 43.0}, "In2": {"Vzz_1e21_V_per_m2": -8.64, "asymmetry": 0.0, "Vzz_axis": "along c", "isotope": "115In", "quadrupole_coupling_size_MHz": 161, "highest_NQR_line_MHz": 26.9}, "In3": {"Vzz_1e21_V_per_m2": -8.38, "asymmetry": 0.0, "Vzz_axis": "along c", "isotope": "115In", "quadrupole_coupling_size_MHz": 156, "highest_NQR_line_MHz": 26.1}, "In4": {"Vzz_1e21_V_per_m2": -17.8, "asymmetry": 0.0, "Vzz_axis": "along c", "isotope": "115In", "quadrupole_coupling_size_MHz": 332, "highest_NQR_line_MHz": 55.3}}}, "ground_state": {"method": "r²SCAN", "program": "dft", "energy_above_hull_meV_per_atom": 78, "magnetic_order": "none"}, "notes_on_the_results": {"notes": ["By Löwdin's projections, In1's p orbital along the axis of Vzz holds 1.27 electrons, and the two across it 0.72 each on average; In2's p orbital along the axis of Vzz holds 0.90 electrons, and the two across it 0.64 each on average; In4's p orbital along the axis of Vzz holds 1.15 electrons, and the two across it 0.67 each on average. These counts move charge from anions to cations, so they compare only between sites with like neighbours, and to about 0.03 electron. In our tests such counts followed large changes of a gradient, but not always those of about 10%.", "At Mg1, Mg2 and Hf, a coarser mesh of k-points may change the gradient by up to a quarter, or by 0.04 × 10²¹ V/m² where it is small."]}, "run_times": {"this_property": ["r²SCAN single point with electric field gradients, 2 runs (12 atoms): 11 s (441 k-points) and 15 s (900 k-points) on 16 vCPUs (AMD EPYC).", "r²SCAN single point (12 atoms, 441 k-points): 18 s on 16 vCPUs (AMD EPYC).", "Together these used 12 vCPU-minutes."]}}